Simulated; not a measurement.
{"formula": "Mn2ScSe3", "space_group": "C2/m", "property": "plasma frequency and Fermi velocity", "method": {"name": "r²SCAN", "program": "The DFT code and BoltzTraP2 26.3.1", "known_error": "In our tests on 28 metals, its plasma frequencies missed the measured ones by 13% in the median and were mostly too high, most of all in the magnets Fe and FeSn, at 1.7 and 2.6 times the measured."}, "notes": ["BoltzTraP2 interpolated the bands from 706 irreducible k-points. The sums over the Fermi surface are at 300 K, without spin–orbit coupling. The plasma frequency is Drude's, unscreened. All electrons are taken to have one mean free path λ, which isn't calculated. Correlations that make electrons heavier are left out.", "These are the figures of the magnetic order that is given, and can change much with that order.", "The remaining notes are on the crystal's structure and ground state.", "Without a U, r²SCAN can turn an insulating sulfide or selenide with moments into a metal, as r²SCAN did GaV₄S₈ in our tests, though most such metals had no gap in HSE06 either.", "r²SCAN can give a metal moments that are too large, or that the real one lacks, and can choose the wrong order.", "r²SCAN's large moments on Mn made several metals' volumes over 5% too large in our tests."], "caution": "Some of these results are doubtful; see the notes after them.", "values": {"plasma_frequency_eV": 0.93, "rms_fermi_velocity_1e5_m_per_s": 1.94, "resistivity_times_mean_free_path_1e-16_ohm_m2": 120, "lowest_plasma_frequency_eV": 0.86, "highest_plasma_frequency_eV": 0.97, "resistivity_times_mean_free_path_along_best_axis_1e-16_ohm_m2": 104, "resistivity_times_mean_free_path_along_worst_axis_1e-16_ohm_m2": 149, "spin_polarisation_of_current_percent": 18}, "structure": {"cell": {"a": 14.156, "b": 3.851, "c": 9.175, "beta": 104.7}, "sites": [["Mn", "4i", 0.1657, 0, 0.8326], ["Mn", "4i", 0.331, 0, 0.6629], ["Sc", "2a", 0, 0, 0], ["Sc", "2d", 0, 0.5, 0.5], ["Se", "4i", 0.0301, 0, 0.3054], ["Se", "4i", 0.3052, 0, 0.36], ["Se", "4i", 0.3596, 0, 0.9736]], "relaxed_in": "r²SCAN", "starting_structure": "a calculated one from the Alexandria database"}, "ground_state": {"method": "r²SCAN", "program": "dft", "energy_above_hull_meV_per_atom": 78, "magnetic_order": "ferrimagnetic", "kind_of_order_is_decided_in_this_method": false}, "notes_on_the_results": {"notes": ["The plasma frequency is 0.97 eV along b, 0.95 at 20° from [101] and 0.86 at 5° from [10−1], with a root mean square of 0.93.", "The resistivity times λ is 104 × 10⁻¹⁶ Ω m² along b, 116 at 17° from the normal to the bc plane and 149 at 17° from c, with a harmonic mean of 120.", "The mean plasma frequency is 0.59 eV for the spin of the positive moments and 0.71 eV for the spin of the negative moments, which add in squares. In these sums the two spins have 0.09 and 0.08 states per eV and atom, with root-mean-square velocities of 1.71 and 2.16 × 10⁵ m/s. With one relaxation time, the current's spin polarisation is 18%, in favour of the spin of the negative moments.", "In this method it has few carriers, whose number rests on a slight overlap of the bands, so these figures are only rough.", "The remaining notes are on the crystal's structure and ground state.", "Its opposed Mn moments are equal, as in an antiferromagnet, and it counts as ferrimagnetic only because no symmetry relates their sites."]}, "run_times": {"this_property": ["r²SCAN single point with band energies, 5 runs (12 atoms, 432 k-points, spin-polarised): from 31 s (bands at 262 k-points) to 79 s (bands at 320 k-points) on 16 vCPUs, summing to 4.4 min.", "BoltzTraP2, band interpolation and Boltzmann transport, 3 runs (12 atoms, 6 bands): from 2 s (104 irreducible k-points) to 5 s (706 irreducible k-points) on 4 vCPUs (AMD EPYC), summing to 9 s.", "Together these used 71 vCPU-minutes."]}}